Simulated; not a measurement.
{"formula": "NbMnRh6", "space_group": "P4/mmm", "property": "orbital make-up of the electronic states", "method": {"name": "r²SCAN, with Löwdin's projections of the states", "program": "our DFT code", "known_error": "In our tests on 61 crystals, our DFT code and VASP agreed within 0.05 eV on a centre and 1 point on a share nine times in ten, but another choice of orbitals often changes a share by 10 to 60% of itself, and typically moves a centre by 0.1 eV, or by 0.3 for an early metal's d and 0.7 for a metal's p."}, "notes": ["Our DFT code projects the states on free atoms' orbitals, made orthogonal by Löwdin's method, and our own script averages over energy, so counts and shares are approximate.", "A shell's centre is the mean energy of the middle 80% of its filled states, over all its element's atoms, and its marks are the means around their 10% and 90% points. Its count includes its share of the bonds, so a formally empty shell has one too.", "Energies are from the Fermi level, and states are counted down to −12 eV, or −17 for Nb 4d. A shell may have gaps between its marks, so its centre is a mean and needn't be a level. Weight in a distant band can pull a mark far out, and the centre too.", "Densities of states are of both spins, and are converged to about 5%, except beside narrow peaks and in dips. Those at the Fermi level are averaged over about 0.1 eV, so beside a steep edge they take in its tail.", "The rest of the states lies in shells that aren't named, such as most elements' outer s, or in no orbital, as between the atoms. Most metals' empty p shells aren't projected on, so their neighbours' counts and shares take in part of that weight.", "The remaining notes are on the crystal's structure and ground state.", "r²SCAN can give a metal moments that are too large, or that the real one lacks, and can choose the wrong order."], "structure": {"cell": {"a": 5.435, "c": 3.83}, "sites": [["Nb", "1a", 0, 0, 0], ["Mn", "1c", 0.5, 0.5, 0], ["Rh", "2f", 0, 0.5, 0], ["Rh", "4k", 0.2512, 0.2512, 0.5]], "relaxed_in": "r²SCAN", "starting_structure": "a calculated one from the Alexandria database"}, "values": {"filled_shells": {"Nb 4d": {"electrons_per_atom": 4.0, "centre_eV": -3.16, "lower_mark_eV": -5.3, "upper_mark_eV": -0.7}, "Mn 3d": {"electrons_per_atom": 5.5, "centre_eV": -2.82, "lower_mark_eV": -4.8, "upper_mark_eV": -0.8}, "Rh 4d": {"electrons_per_atom": 8.2, "centre_eV": -2.84, "lower_mark_eV": -5.0, "upper_mark_eV": -0.7}}, "states_at_the_fermi_level_per_eV_per_atom": 0.77, "mean_states_per_eV_per_atom_in_ranges_from_the_fermi_level": {"−1.5 to 0 eV": 1.29, "−0.3 to 0 eV": 0.87, "0 to 0.3 eV": 0.68, "0 to 1.5 eV": 0.59}, "shares_at_the_fermi_level_percent": {"Rh 4d": 70, "Nb 4d": 8, "Mn 3d": 7, "the rest": 14}, "states_at_the_fermi_level_per_eV_per_atom_of_its_element": {"Nb 4d": 0.51, "Mn 3d": 0.45, "Rh 4d": 0.72}}, "ground_state": {"method": "r²SCAN", "program": "our DFT code", "energy_above_hull_meV_per_atom": 3, "magnetic_order": "antiferromagnetic"}, "notes_on_the_results": {"notes": ["Within 1.5 eV of the Fermi level the density of states, per eV and atom and averaged over about 0.1 eV, is highest (1.58) at −1.00 eV. Within 1.5 eV of the Fermi level it is lowest (0.18) at +1.40 eV."]}, "run_times": {"this_property": ["Our DFT code, r²SCAN single point with density of states (16 atoms, 252 k-points, 1,224-point k-mesh for the density of states, spin-polarised): 71 s on 16 vCPUs (AMD EPYC)."]}}